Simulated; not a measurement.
{"formula": "Sr3ZnRu2O9", "space_group": "P-3m1", "property": "Mössbauer parameters", "of": {"nucleus": "99Ru"}, "method": {"name": "r²SCAN", "program": "dft", "known_error": "In our tests its isomer shifts missed 11 measured ones by 0.06 mm/s on average, of a range of 1.9."}, "notes": ["The parameters are for atoms at rest. Velocities are for the γ ray of 89.4 keV. The coupling is eQVzz, for the excited level's tabulated quadrupole moment Q of +231 mb (Stone, IAEA, INDC(NDS)-0833, 2021).", "The hyperfine field rests on the calculated magnetic order, leaves out its orbital and dipolar parts, which can be as large, and isn't given as a value. In our tests on two oxides, with parallel spins, it was 0.9 and 2.9 times the measured one.", "The isomer shift is against Ru metal, from the density at the nucleus by a straight line that is fitted to the measured shifts of 11 sites. Four of those are complex ions, which we calculated in salts of our own choice. We haven't compared this nucleus's calculated couplings with measured ones.", "The gradients are those of the magnetic state, whose order, uneven filling of the orbitals or slight distortion can give a site a gradient or an asymmetry that the structure's symmetry forbids.", "The gradient at Ru depends on how its open d shell is filled, which spin–orbit coupling, left out here, can change. In our tests on four salts of Fe with nearly degenerate d orbitals, the splittings were mostly 1.6 to 3 times too large.", "The remaining notes are on the crystal's structure and ground state.", "r²SCAN can choose the wrong magnetic order, or give one to a crystal that really has none."], "caution": "The crystal's structure or ground state is in some doubt; see the notes after the results.", "values": {"sites": {"Ru": {"isomer_shift_mm_per_s": 0.06, "quadrupole_coupling_mm_per_s": -0.03, "Vzz_1e21_V_per_m2": -0.44, "asymmetry": 0, "Vzz_axis": "along c", "contact_hyperfine_field_T": null}}}, "structure": {"cell": {"a": 5.571, "c": 6.833}, "sites": [["Sr", "1a", 0, 0, 0], ["Sr", "2d", "1/3", "2/3", 0.3388], ["Zn", "1b", 0, 0, 0.5], ["Ru", "2d", "1/3", "2/3", 0.8302], ["O", "3e", 0.5, 0, 0], ["O", "6i", 0.1714, 0.8286, 0.6737]], "relaxed_in": "r²SCAN", "starting_structure": "a calculated one from the Alexandria database"}, "ground_state": {"method": "r²SCAN", "program": "dft", "energy_above_hull_meV_per_atom": 8, "magnetic_order": "antiferromagnetic"}, "notes_on_the_results": {"notes": ["At Ru the calculation gives a contact hyperfine field of size 45.7 T.", "By Löwdin's projections, Ru's d orbitals hold 6.00 electrons, and dxy + dx²−y² − (dxz + dyz)/2 − dz² is 0.00, with z along the axis of Vzz. These counts move charge from anions to cations, so they compare only between sites with like neighbours, and to about 0.03 electron. A positive imbalance makes Vzz more positive, but uneven p orbitals, which aren't counted, often outweigh it.", "The remaining notes are on the crystal's structure and ground state.", "The crystal lies 8 meV per atom above another structure of this formula, one built by analogy with a form of Sr₃CaRu₂O₉, in space group P2_1/c.", "Without a U, the gap in r²SCAN of a compound with moments on an open d shell can be several times too narrow.", "The ground state leaves out spin–orbit coupling, which is strong on Ru, and can change or remove the moments, and with them the order and any gap."]}, "run_times": {"this_property": ["r²SCAN single point with electric field gradients (15 atoms, 288 k-points, spin-polarised): 23 s on 16 vCPUs (AMD EPYC).", "r²SCAN single point (15 atoms, 288 k-points, spin-polarised): 27 s on 16 vCPUs (AMD EPYC).", "Together these used 13 vCPU-minutes."]}}